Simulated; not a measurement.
{"formula": "CsK2ScI6", "space_group": "R3", "property": "electric field gradients and quadrupole couplings", "method": {"name": "r²SCAN+rVV10", "program": "dft", "known_error": "In our tests on 74 crystals, 83 quadrupole couplings of various elements lay typically 10% from the measured ones, and within 25% four times in five, though small ones can be far off."}, "notes": ["The gradients are for atoms at rest. Vzz is the tensor's principal value of largest size. A coupling is the size of eQVzz/h, for the isotope's tabulated quadrupole moment Q (Stone, IAEA, INDC(NDS)-0833, 2021). A site's number counts its element's sites in the structure's order.", "Spin–orbit coupling is left out, which can move the gradients at and beside I. In our tests it moved some heavy elements' by next to nothing, and Bi's in Bi₂Se₃ by over half.", "The remaining notes are on the crystal's structure and ground state.", "The gap of a halide in r²SCAN+rVV10 is typically 25 to 35% too narrow, by our tests.", "With spin–orbit coupling a gap in r²SCAN+rVV10 is usually too narrow, so it needn't be nearer the real one than the gap without."], "values": {"sites": {"Cs": {"Vzz_1e21_V_per_m2": 3.0, "asymmetry": 0.0, "isotope": "133Cs", "quadrupole_coupling_size_MHz": 0.249, "highest_NQR_line_MHz": 0.053}, "K1": {"Vzz_1e21_V_per_m2": 1.03, "asymmetry": 0.0, "isotope": "39K", "quadrupole_coupling_size_MHz": 1.5, "highest_NQR_line_MHz": 0.748}, "K2": {"Vzz_1e21_V_per_m2": 0.08, "asymmetry": 0.0, "isotope": "39K", "quadrupole_coupling_size_MHz": 0.117, "highest_NQR_line_MHz": 0.058}, "Sc": {"Vzz_1e21_V_per_m2": -0.189, "asymmetry": 0.0, "isotope": "45Sc", "quadrupole_coupling_size_MHz": 1.0, "highest_NQR_line_MHz": 0.215}, "I1": {"Vzz_1e21_V_per_m2": 21.3, "asymmetry": 0.27, "Vzz_axis": "towards a neighbouring Sc", "isotope": "127I", "quadrupole_coupling_size_MHz": 354, "highest_NQR_line_MHz": 105}, "I2": {"Vzz_1e21_V_per_m2": 20.1, "asymmetry": 0.23, "Vzz_axis": "towards a neighbouring Sc", "isotope": "127I", "quadrupole_coupling_size_MHz": 335, "highest_NQR_line_MHz": 99.4}}}, "structure": {"cell": {"a": 8.601, "c": 22.151}, "sites": [["Cs", "3a", 0, 0, 0], ["K", "3a", 0, 0, 0.1941], ["K", "3a", 0, 0, 0.7167], ["Sc", "3a", 0, 0, 0.5159], ["I", "9b", 0.0636, 0.3798, 0.1082], ["I", "9b", 0.075, 0.6872, 0.2618]], "relaxed_in": "r²SCAN+rVV10", "starting_structure": "a calculated one from the Alexandria database"}, "ground_state": {"method": "r²SCAN+rVV10", "program": "dft", "energy_above_hull_meV_per_atom": 74, "magnetic_order": "none"}, "notes_on_the_results": {"notes": ["By Löwdin's projections, I1's p orbital along the axis of Vzz holds 1.73 electrons, and the two across it 1.89 each on average; I2's p orbital along the axis of Vzz holds 1.73 electrons, and the two across it 1.88 each on average. These counts move charge from anions to cations, so they compare only between sites with like neighbours, and to about 0.03 electron. In our tests an imbalance of under 0.2 electron followed the gradient poorly."]}, "run_times": {"this_property": ["r²SCAN+rVV10 single point with electric field gradients (10 atoms, 98 k-points): 91 s on 4 vCPUs (Intel Xeon).", "r²SCAN+rVV10 single point (10 atoms, 98 k-points): 2.8 min on 4 vCPUs (Intel Xeon).", "Together these used 17 vCPU-minutes."]}}